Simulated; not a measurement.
{"conductor": "IrSi (MnP type)", "space_group": "Pnma (62)", "shape": "a free-standing wire along [010]", "atoms_in_the_bare_cut's_repeat": "Ir3Si3", "nominal_diameter_nm_at_r²SCAN's_lattice": 0.58, "series": ["The wires of IrSi (MnP type) along [010]"], "about": "The ballistic conductance counts the channels that are open along the current, with the atoms at rest. It's the most that this perfect periodic structure could pass, with ideal contacts, and isn't a resistivity: a real line conducts far less once it's longer than a mean free path, and roughness can scatter its surface's states most.", "method": "Plane-wave PAW DFT in VASP, in r²SCAN, PBEsol, RPBE and PBEsol+SOC, at 450 eV, with the datasets Si and Ir, about 11 Å of vacuum and no dipole correction. The structure is r²SCAN's, and in PBEsol and RPBE it's scaled evenly to that method's own bulk volume, without being relaxed again. PBEsol+SOC adds spin–orbit coupling to PBEsol's converged potential from a run with no spin, without further self-consistency. The self-consistent run, which gives the work function, has a Gaussian smearing of 0.06 eV, and k-points that span 60 Å or more. In its fixed potential we took the bands and their slopes at 92 k-points in r²SCAN, on a mesh that is 7 times as fine near the Fermi level. Our own script then continued each level linearly across its cell of that mesh, found the chemical potential at 300 K, and averaged the number of open channels over the electrons' energies. The bulk's values are calculated likewise, along the same direction. The nominal diameter and cross-section are those of a cylinder that holds the conductor's atoms at the bulk's mean volume for an atom. The excess energy is at 0 K, over as much of the bulk crystal as its atoms make. 1 fΩ m² is 10⁻¹⁵ Ω m², and one quantum is 77.5 µS.", "structure_found_by": "Of the round cuts of about this diameter through the crystal, we took the one that breaks the fewest bonds for its girth and keeps near the formula, by a count of bonds and not by DFT. It keeps r²SCAN's bulk lattice along its axis, in the shortest repeat. PBEsol relaxed all its atoms, both as cut and from a shaken start with no symmetry. The shaken one ended no lower, to within 4 meV, so r²SCAN then relaxed the other. Longer repeats and other packings weren't searched, so it needn't be the lowest form, and a real wire might reconstruct or break up. r²SCAN's relaxation has 0.1 eV of smearing, and k-points that span 80 Å or more. With those it also tried a start with parallel moments and one with mixed signs. The cell is 0.015 eV lower with moments, so it was relaxed again with them, and the other methods start from those. Each method's final run also started from larger moments, whose state is taken, with no further relaxation, if it's over 3 meV lower. r²SCAN was also searched again with its final run's settings, from parallel and mixed moments, and the lowest settled state is taken if it's over 3 meV lower, in that method alone and with no further relaxation. Another magnetic order may be lower still.", "tests": "Our sums gave free electrons' exact conductance within 1% in one, two and three dimensions, but they can miscount at a node or a small gap, usually upwards, unless the mesh there is very fine. Several metals' bulk conductances are within about 1% of those that a second code, our DFT code, gave by another method, and CoSi's and CuAl2's within 3%. A finer mesh moved most tested bulks' by at most about 1%. In six wires, of Cu, Ru, Mo, NiAl, CoSi and NbAs, a cutoff of 600 eV, 5 Å more vacuum or denser k-points in the self-consistent run moved r²SCAN's conductance by at most 1.3%, its excess energy by 0.2% and its work function by 0.09 eV (2%). Two other settings matter more. ", "lab_check": "The conductance hasn't been checked against measurements. The work functions missed our check, on 24 clean faces of ten elements, in films of 1.5 nm or more, against Derry, Kern and Worth's recommended values (as arXiv:1902.07811 quotes them). On average r²SCAN's were 0.28 eV (5.9%) off, PBEsol's 0.20 eV (4.2%) and RPBE's 0.41 eV (8.7%), mostly too low, where our mark was 5%. Their changes between faces were 38 to 43% off, against a mark of 35%, though about 89% had the right sign.", "doubts": ["Some of these results are doubtful; see the notes after them."], "results": {"r²SCAN": {"ballistic_conductance_along": {"[010]": {"in_quanta_of_2e2_over_h": 1.86, "per_area_of_the_cross_section_per_fOhm_m2": 0.552, "the_bulk's_per_fOhm_m2": 0.681, "over_the_bulk's": 0.811, "quanta_with_the_chemical_potential_shifted_by_eV": {"-0.2": 2.65, "-0.1": 2.19, "+0.1": 1.75, "+0.2": 2.08}, "percent_in_the_up_spin": 48, "conductivity_over_the_bulk's_if_all_states_had_one_lifetime": 0.707}}, "density_of_states_at_the_chemical_potential_per_eV_and_atom_of_the_conductor": 0.263, "the_bulk's_density_of_states": 0.323, "work_function_eV": 4.5, "excess_energy_eV_per_atom": 1.395, "excess_energy_per_nominal_surface_J_m2": 2.27, "moments_in_the_atoms'_spheres_muB": {"least": 0.0, "most": 0.15, "sum": 0.29}}, "PBEsol": {"lengths_scaled_by": 0.9965, "ballistic_conductance_along": {"[010]": {"in_quanta_of_2e2_over_h": 2.15, "per_area_of_the_cross_section_per_fOhm_m2": 0.642, "the_bulk's_per_fOhm_m2": 0.693, "over_the_bulk's": 0.926, "quanta_with_the_chemical_potential_shifted_by_eV": {"-0.2": 2.11, "-0.1": 2.14, "+0.1": 2.17, "+0.2": 2.8}, "percent_in_the_up_spin": 52, "conductivity_over_the_bulk's_if_all_states_had_one_lifetime": 0.719}}, "density_of_states_at_the_chemical_potential_per_eV_and_atom_of_the_conductor": 0.601, "the_bulk's_density_of_states": 0.352, "work_function_eV": 4.58, "excess_energy_eV_per_atom": 1.478, "excess_energy_per_nominal_surface_J_m2": 2.42, "moments_in_the_atoms'_spheres_muB": {"least": 0.0, "most": 0.07, "sum": 0.17}}, "RPBE": {"lengths_scaled_by": 1.0094, "ballistic_conductance_along": {"[010]": {"in_quanta_of_2e2_over_h": 1.91, "per_area_of_the_cross_section_per_fOhm_m2": 0.555, "the_bulk's_per_fOhm_m2": 0.676, "over_the_bulk's": 0.821, "quanta_with_the_chemical_potential_shifted_by_eV": {"-0.2": 2.43, "-0.1": 2.38, "+0.1": 1.96, "+0.2": 2.29}, "percent_in_the_up_spin": 50, "conductivity_over_the_bulk's_if_all_states_had_one_lifetime": 0.634}}, "density_of_states_at_the_chemical_potential_per_eV_and_atom_of_the_conductor": 0.416, "the_bulk's_density_of_states": 0.371, "work_function_eV": 4.42, "excess_energy_eV_per_atom": 1.144, "excess_energy_per_nominal_surface_J_m2": 1.83, "moments_in_the_atoms'_spheres_muB": {"least": 0.0, "most": 0.1, "sum": 0.24}}, "PBEsol+SOC": {"lengths_scaled_by": 0.9965, "ballistic_conductance_along": {"[010]": {"in_quanta_of_2e2_over_h": 2.61, "per_area_of_the_cross_section_per_fOhm_m2": 0.78, "the_bulk's_per_fOhm_m2": 0.68, "over_the_bulk's": 1.15, "quanta_with_the_chemical_potential_shifted_by_eV": {"-0.2": 2.16, "-0.1": 2.07, "+0.1": 2.88, "+0.2": 3.04}, "conductivity_over_the_bulk's_if_all_states_had_one_lifetime": 0.678}}, "density_of_states_at_the_chemical_potential_per_eV_and_atom_of_the_conductor": 1.06, "the_bulk's_density_of_states": 0.356}}, "agreement_on_the_conductance_per_area": {"[010]": {"range_across_methods_as_percent_of_their_mean": 36, "it_is": "above the bulk's in some methods, and below it in others"}}, "inside_the_wire": {"about": "In r²SCAN. The shares of the conductance along [010] weigh each state by its projections on the atoms' spheres, which favour d orbitals.", "a_bond_joins_atoms_of_the_ideal_cut_within_A": 2.89, "percent_of_the_bulk's_bonds_lost": 42, "mean_change_in_a_bond's_length_percent": -2.5, "widest_distance_across_between_nuclei_A": 4.0, "percent_of_atoms_that_lost_a_bond": 100, "percent_of_the_conductance_on_those": 100}, "structure_in_r²SCAN": {"repeat_A": [[3.2566, 0.0, 0.0]], "currents'_directions": {"[010]": [1.0, 0.0, 0.0]}, "atoms_A": [["Si", 0.814, 4.427, 6.173], ["Ir", 0.814, 3.099, 8.245], ["Si", 2.442, 2.311, 6.814], ["Ir", 2.442, 3.47, 4.893], ["Ir", 0.814, 6.187, 7.579], ["Si", 2.442, 4.955, 8.645]], "their_moments_muB": [0.0, 0.01, 0.05, 0.09, 0.16, 0.0]}, "notes_on_the_results": {"doubts": ["It has moments in r²SCAN, unlike the bulk in these runs. r²SCAN tends to overestimate a metal's moments, so they may be too large or spurious.", "Its moments gain only 15 meV, on few k-points, and weren't checked on denser ones, which removed some such gains in other wires.", "PBEsol's state has some spin, which PBEsol+SOC leaves out, so their difference needn't have the size, or even the sign, of spin–orbit coupling's own effect."]}, "run_times": ["r²SCAN relaxation of a bulk crystal, in VASP, 2 runs (8 atoms): 68 to 396 s each on 16 vCPUs (AMD EPYC).", "r²SCAN bands of a bulk crystal, in VASP (8 atoms): 623 s on 32 vCPUs (AMD EPYC).", "PBEsol relaxation of a bulk crystal, in VASP, 2 runs (8 atoms): 51 to 245 s each on 16 vCPUs (AMD EPYC).", "PBEsol bands of a bulk crystal, in VASP (8 atoms): 391 s on 32 vCPUs (AMD EPYC).", "RPBE relaxation of a bulk crystal, in VASP, 2 runs (8 atoms): 37 to 242 s each on 16 vCPUs (AMD EPYC).", "RPBE bands of a bulk crystal, in VASP (8 atoms): 320 s on 32 vCPUs (AMD EPYC).", "PBEsol bands with spin–orbit coupling of a bulk crystal, in VASP (8 atoms): 1,345 s on 32 vCPUs (Intel Xeon).", "PBEsol relaxation of a wire, in VASP, 2 runs (6 atoms): 92 to 131 s each on 16 vCPUs (AMD EPYC).", "r²SCAN relaxation of a wire, in VASP, 2 runs (6 atoms): 169 to 226 s each on 16 vCPUs (Intel Xeon).", "r²SCAN single point of a wire, in VASP, 5 runs (6 atoms): 158 to 421 s each on 16 vCPUs (AMD EPYC).", "r²SCAN bands of a wire, in VASP (6 atoms): 758 s on 16 vCPUs (AMD EPYC).", "r²SCAN single point of a bulk crystal, in VASP (8 atoms): 158 s on 16 vCPUs (AMD EPYC).", "PBEsol bands of a wire, in VASP (6 atoms): 280 s on 16 vCPUs (Intel Xeon).", "PBEsol single point of a wire, in VASP (6 atoms): 54 s on 16 vCPUs (AMD EPYC).", "PBEsol single point of a bulk crystal, in VASP (8 atoms): 155 s on 16 vCPUs (AMD EPYC).", "RPBE bands of a wire, in VASP (6 atoms): 336 s on 16 vCPUs (AMD EPYC).", "RPBE single point of a wire, in VASP (6 atoms): 64 s on 16 vCPUs (Intel Xeon).", "RPBE single point of a bulk crystal, in VASP (8 atoms): 89 s on 16 vCPUs (Intel Xeon).", "PBEsol bands with spin–orbit coupling of a wire, in VASP (6 atoms): 455 s on 16 vCPUs (AMD EPYC)."]}